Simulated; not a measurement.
{"formula": "La3Mg3Pd2Pt", "space_group": "P-62m", "property": "relaxed structure and formation energy", "method": {"name": "r²SCAN", "program": "dft", "known_error": "On alloys and other crystals with few anions or none in our tests, it missed measured formation enthalpies by 0.05 eV per atom and volumes by 1.5% on average. Its competing phases and elements may have used any of our builds. Put on one zero, their energies agreed within 0.13 meV per atom in nine of ten, but about one magnetic run in fifty ended in another state."}, "notes": ["A learned potential took the relaxation's first steps, and DFT finished it. No distortion of lower symmetry was looked for, except any that an order of spins or orbitals brings, so the crystal may be unstable against one.", "The values with spin–orbit coupling rest on a further run, with no atom moved. All the others leave it out.", "The hull is built from a list of measured and predicted phases of these elements, in the same method. Most of those were relaxed by a learned potential and then loosely by DFT, which in a few left the potential's cell as it was.", "In our tests the cohesive energies of 22 transition metals missed by 0.4 eV per atom on average, and a compound carries its elements' errors in proportion.", "The states at the Fermi level are averaged over about 0.1 eV.", "Our list of phases has no other structure of this formula, so none was compared."], "structure": {"cell": {"a": 7.699, "c": 4.187}, "sites": [["La", "3f", 0.4139, 0, 0], ["Mg", "3g", 0.7683, 0, 0.5], ["Pd", "2d", "1/3", "2/3", 0.5], ["Pt", "1a", 0, 0, 0]], "relaxed_in": "r²SCAN", "before_relaxation": {"source": "a calculated one from the Open Quantum Materials Database", "space_group": "P-62m", "cell": {"a": 7.697, "c": 4.193}, "sites": [["La", "3f", 0.4133, 0, 0], ["Mg", "3g", 0.766, 0, 0.5], ["Pd", "2d", "1/3", "2/3", 0.5], ["Pt", "1a", 0, 0, 0]]}}, "values": {"formation_energy_eV_per_atom": -0.753, "energy_above_hull_meV_per_atom": 9, "cohesive_energy_eV_per_atom": 4.18, "band_gap_eV": 0.0, "states_at_fermi_level_per_eV_per_atom": 0.79, "unenhanced_sommerfeld_coefficient_mJ_per_K2_per_mol_of_atoms": 1.85, "density_g_per_cm3": 6.94, "volume_Å3_per_atom": 23.88, "magnetic_order": "none", "formation_energy_with_spin_orbit_eV_per_atom": -0.748, "band_gap_with_spin_orbit_eV": 0.0, "states_at_fermi_level_with_spin_orbit_per_eV_per_atom": 0.78, "dimensions_of_bonding": 3, "is_polar": false, "nearest_neighbours_Å": {"Mg–Pt": 2.75, "Mg–Pd": 3.03, "La–Pd": 3.12}, "neighbours": {"La": "4 Pd at 3.12 Å, 1 Pt at 3.19 Å, 6 Mg (2 at 3.44 and 4 at 3.47 Å) and 4 La at 4.02 Å", "Mg": "2 Pt at 2.75 Å (99° apart), 2 Pd at 3.03 Å, 2 Mg at 3.09 Å and 6 La (2 at 3.44 and 4 at 3.47 Å)", "Pd": "3 Mg at 3.03 Å and 6 La at 3.12 Å", "Pt": "6 Mg at 2.75 Å and 3 La at 3.19 Å"}, "lowest_mixture_of_other_formulas": [{"formula": "LaMgPd", "space_group": "P-62m", "share_of_atoms": 0.5, "formation_energy_eV_per_atom": -0.659, "structure_is_from": "the Materials Project"}, {"formula": "La3Mg3PdPt2", "space_group": "P-62m", "share_of_atoms": 0.5, "formation_energy_eV_per_atom": -0.864, "structure_is_from": "OQMD"}], "energy_above_that_mixture_meV_per_atom": 9}, "notes_on_the_results": {"notes": ["The formation energy is relative to double hcp La, hcp Mg, fcc Pd (ferromagnetic in r²SCAN, unlike the real metal; the moments lower that metal by about 10 meV per Pd atom) and fcc Pt.", "The relaxed crystal is itself among the listed phases, one from OQMD.", "No lower state came from starting with parallel or opposed spins."]}, "run_times": {"relaxation_and_ground_state": ["The learned potential PET-MAD, first guess at the structure, which DFT may not use (9 atoms): 15 s on 4 vCPUs (AMD EPYC).", "r²SCAN single point, 10 runs (9 atoms): from 12 s (225 k-points, light settings) to 30 s (225 k-points, spin-polarised, light settings) on 4 vCPUs (AMD EPYC), summing to 3.1 min.", "r²SCAN single point, 4 runs (18 atoms, spin-polarised, light settings): from 14 s (5×5×5 k-mesh) to 41 s (162 k-points) on 16 vCPUs (AMD EPYC), summing to 1.9 min.", "r²SCAN relaxation (9 atoms, 225 k-points, 5 steps): 18 s on 4 vCPUs (AMD EPYC).", "r²SCAN single point with band energies (9 atoms, 250 k-points, bands at 120 k-points): 14 s on 16 vCPUs (AMD EPYC).", "r²SCAN single point with density of states (9 atoms, 112 k-points, 896-point k-mesh for the density of states): 25 s on 4 vCPUs (AMD EPYC).", "r²SCAN+SOC single point with density of states (9 atoms, 112 k-points, 896-point k-mesh for the density of states): 30 s on 16 vCPUs (AMD EPYC).", "Together these used 58 vCPU-minutes."]}}